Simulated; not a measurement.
{"formula": "SmFe4Al8", "space_group": "I4/mmm", "property": "relaxed structure and formation energy", "method": {"name": "r²SCAN", "program": "our DFT code", "known_error": "On magnetic metals in our tests, it missed measured formation enthalpies by 0.08 eV per atom and volumes by 2% on average. Its competing phases and elements may have used one too. Put on one zero, their energies agreed within 0.13 meV per atom in nine of ten, but about one magnetic run in fifty ended in another state."}, "notes": ["A learned potential took the relaxation's first steps, and DFT finished it. No distortion of lower symmetry was looked for, except any that an order of spins or orbitals brings, so the crystal may be unstable against one.", "The hull is built from a list of measured and predicted phases of these elements, in the same method. Most of those were relaxed by a learned potential and then loosely by DFT, which in a few left the potential's cell as it was.", "The states at the Fermi level are averaged over about 0.1 eV.", "A label such as Al1 counts that element's sites, in the structure's order.", "Our list of phases has no other structure of this formula, so none was compared.", "Sm is calculated as trivalent, with its 4f electrons held in the core, so their moment and levels are left out. Its PAW file is pslibrary's, regenerated with an added f projector that was set by agreement with VASP.", "Holding 4f in the core leaves false steps in formation energy from one lanthanide to the next. The energy above the hull mostly cancels these steps. r²SCAN puts the magnetic metals Cr, Fe and Co too low in energy beside many of their compounds, so one that has been made can seem unstable, most of all where that element is among its competing phases. In our tests, the formation energies of CoSb, Co₂P, Zr₂Co, HfCo₂, FeGe, FeSi and Cr₃Si lay about 0.1 to 0.2 eV per atom above measured ones, but those of Pt's alloys with Cr or Fe (CrPt₃, FePt, FePt₃ and Fe₃Pt) lay about as far below. A frozen 4f shell overstates the lanthanides' contraction. In our r²SCAN tests against measured cells, insulators' volumes were typically 2% too large with Pr or Nd and 1 to 2% too small with Dy to Tm, against 0.5% too large with Y, La or Lu.", "r²SCAN can give a metal moments that are too large, or that the real one lacks, and can choose the wrong order."], "caution": "Some of these results are doubtful; see the notes after them.", "values": {"formation_energy_eV_per_atom": -0.369, "energy_above_hull_meV_per_atom": 0, "band_gap_eV": 0.0, "states_at_fermi_level_per_eV_per_atom": 0.51, "unenhanced_sommerfeld_coefficient_mJ_per_K2_per_mol_of_atoms": 1.21, "density_g_per_cm3": 5.09, "volume_Å3_per_atom": 14.79, "magnetic_order_without_4f_moments": "ferromagnetic", "kind_of_order_is_decided_in_this_method": false, "net_moment_without_4f_moments_μB_per_formula_unit": 7.22, "dimensions_of_bonding": 3, "is_polar": false, "nearest_neighbours_Å": {"Fe–Fe": 2.5, "Fe–Al": 2.53, "Sm–Al": 3.01}, "neighbours": {"Sm": "12 Al (4 at 3.01 and 8 at 3.18 Å) and 8 Fe at 3.34 Å", "Fe": "2 Fe at 2.50 Å, 8 Al (4 at 2.53 and 4 at 2.65 Å) and 2 Sm at 3.34 Å [icosahedron]", "Al1": "4 Fe at 2.65 Å, 9 Al (5 at 2.71 to 2.79 and 4 at 3.17 Å) and 1 Sm at 3.01 Å", "Al2": "4 Fe at 2.53 Å, 6 Al (2 at 2.71, 2 at 2.78 and 2 at 2.79 Å) and 2 Sm at 3.18 Å [distorted icosahedron]"}, "lowest_mixture_of_other_formulas": [{"formula": "SmFe3Al9", "space_group": "C2/m", "share_of_atoms": 0.5, "formation_energy_eV_per_atom": -0.342, "structure_is_from": "the Materials Project"}, {"formula": "SmFe5Al7", "space_group": "Imm2", "share_of_atoms": 0.5, "formation_energy_eV_per_atom": -0.345, "structure_is_by_analogy": true}], "energy_above_that_mixture_meV_per_atom": -26}, "structure": {"cell": {"a": 8.767, "c": 5.002}, "sites": [["Sm", "2a", 0, 0, 0], ["Fe", "8f", 0.25, 0.25, 0.25], ["Al", "8i", 0.3428, 0, 0], ["Al", "8j", 0.276, 0.5, 0]], "relaxed_in": "r²SCAN", "before_relaxation": {"source": "a calculated one from the Materials Project", "space_group": "I4/mmm", "cell": {"a": 8.766, "c": 5.061}, "sites": [["Sm", "2a", 0, 0, 0], ["Fe", "8f", 0.25, 0.25, 0.25], ["Al", "8i", 0.3411, 0, 0], ["Al", "8j", 0.2776, 0.5, 0]]}}, "notes_on_the_results": {"notes": ["The formation energy is relative to rhombohedral Sm, ferromagnetic bcc Fe and fcc Al.", "The relaxed crystal is itself among the listed phases, one from the Materials Project, and the Materials Project or the COD lists a sample in its space group.", "The magnetic order is undecided, since the lowest states are too close to rank with confidence."]}, "run_times": {"relaxation_and_ground_state": ["The learned potential PET-OMat, first guess at the structure, which DFT may not use (13 atoms): 10 s on 4 vCPUs (AMD EPYC).", "Our DFT code, r²SCAN single point, 4 runs (13 atoms): from 13 s (256 k-points, light settings) to 30 s (256 k-points, spin-polarised, light settings) on 4 vCPUs (Intel Xeon), summing to 80 s.", "Our DFT code, r²SCAN single point, 11 runs (spin-polarised): from 9 s (13 atoms, 256 k-points, light settings) to 34 s (26 atoms, 250 k-points) on 16 vCPUs (AMD EPYC), summing to 3.8 min.", "Our DFT code, r²SCAN relaxation, 2 runs (spin-polarised): 13 s (13 atoms, 180 k-points, 6 steps) and 27 s (26 atoms, 90 k-points, 5 steps) on 16 vCPUs (AMD EPYC).", "Our DFT code, r²SCAN single point, 4 runs (spin-polarised, light settings): from 18 s to 28 s (both of those: 26 atoms, 128 k-points) on 16 vCPUs (AMD EPYC), summing to 87 s.", "Our DFT code, r²SCAN single point with band energies (13 atoms, 500 k-points, bands at 140 k-points, spin-polarised): 23 s on 16 vCPUs (AMD EPYC).", "Together these used 1.8 vCPU-hours."]}}